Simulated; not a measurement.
{"material": "amorphous B₄₈N₄₄H₈ at 2.924 g/cm³", "nominal_atomic_percent": {"B": 48.0, "H": 8.0, "N": 44.0}, "how_its_cells_were_made": "Learned potentials (NEPs) cooled 6 melts of about 105 atoms (starting temperature 4000 K) at 8.8 to 560 K/ps, at the stated density. Of several coolings of each, the amorphous one of lowest energy was annealed by the learned potential PET-MAD. The amorphous ones were 5 from NEP89. VASP, in r²SCAN+rVV10 without spin, then relaxed each glass's atoms at 0 K. Springs hindered gas molecules from forming while it was hot. The density is an input. So fast a quench leaves far more dangling bonds than a real film has, and the composition may really crystallise or unmix.", "remarks": ["Some of these results are doubtful; see the notes after them."], "cell": "Number 4 of 5. One cell's values scatter about the glass's.", "atoms_in_the_cell": {"B": 51, "H": 9, "N": 46}, "structure": {"method": "A learned potential's quench, last relaxed in r²SCAN+rVV10 by our DFT code.", "cubic_cell_side_angstrom": 8.812, "positions_angstrom": {"B": [[2.36, 4.82, 1.43], [1.47, 2.32, 3.3], [7.87, 3.32, 2.19], [6.39, 1.29, 1.02], [2.86, 7.41, 4.97], [0.57, 0.55, 5.55], [6.86, 6.34, 3.55], [4.8, 4.05, 6.56], [8.09, 2.15, 7.1], [7.24, 8.28, 6.37], [6.31, 2.1, 3.11], [1.41, 2.78, 6.21], [5.06, 7.21, 7.36], [3.4, 3.06, 4.82], [8.75, 5.7, 2.0], [4.05, 1.51, 1.85], [7.62, 0.1, 3.86], [2.64, 1.02, 5.04], [0.44, 4.92, 6.21], [2.57, 0.68, 1.81], [6.18, 5.11, 8.36], [0.64, 7.3, 7.16], [0.86, 7.66, 0.78], [7.63, 7.98, 1.93], [7.54, 6.51, 8.5], [5.66, 7.67, 0.66], [5.7, 4.56, 2.07], [6.83, 4.94, 5.79], [3.64, 5.93, 3.39], [2.07, 6.09, 3.25], [1.38, 0.69, 7.99], [2.77, 7.93, 6.49], [5.9, 1.34, 8.08], [3.43, 2.09, 7.28], [4.87, 0.3, 5.8], [0.37, 4.03, 0.14], [8.42, 4.45, 4.13], [4.48, 3.49, 0.2], [2.27, 2.54, 0.65], [3.33, 3.84, 2.45], [2.81, 6.14, 8.2], [5.36, 4.35, 4.09], [5.21, 6.68, 5.24], [3.4, 7.06, 1.85], [5.26, 8.51, 2.78], [7.84, 4.78, 8.57], [7.83, 8.8, 8.42], [0.11, 1.15, 1.55], [0.26, 6.98, 4.83], [2.5, 4.51, 7.7], [1.25, 8.46, 3.19]], "H": [[0.91, 4.12, 2.8], [2.18, 7.76, 8.39], [7.61, 2.73, 0.1], [4.52, 8.56, 3.67], [6.33, 5.71, 2.29], [7.63, 2.04, 4.67], [5.24, 2.03, 6.44], [4.22, 5.61, 0.75], [5.38, 0.95, 5.0]], "N": [[4.79, 1.35, 7.09], [8.32, 6.89, 1.13], [5.53, 4.3, 0.6], [7.69, 2.01, 1.51], [6.42, 3.58, 3.01], [1.81, 3.95, 0.25], [7.98, 7.58, 7.53], [7.18, 0.96, 7.34], [1.48, 0.92, 4.17], [8.1, 3.21, 8.13], [6.67, 7.81, 3.16], [2.11, 8.13, 1.8], [8.68, 0.03, 2.66], [5.42, 1.23, 2.28], [5.96, 4.73, 6.93], [0.5, 6.31, 6.07], [3.27, 5.94, 0.82], [8.24, 5.82, 3.52], [1.35, 5.53, 2.21], [8.24, 8.37, 5.14], [3.86, 3.56, 7.63], [3.66, 7.26, 7.47], [1.56, 7.28, 4.08], [5.73, 7.85, 6.15], [2.4, 1.59, 8.27], [4.48, 4.74, 2.94], [3.99, 6.59, 4.66], [4.64, 3.66, 5.19], [3.46, 8.78, 5.4], [3.71, 2.75, 1.19], [6.83, 8.66, 0.78], [5.94, 6.65, 8.47], [7.06, 1.45, 4.09], [6.13, 5.66, 4.68], [1.36, 8.62, 6.75], [2.78, 3.02, 3.58], [0.27, 3.4, 3.29], [4.68, 7.78, 1.62], [2.74, 2.21, 5.87], [1.5, 4.1, 6.63], [0.27, 1.92, 6.13], [0.36, 0.32, 0.22], [8.06, 4.32, 5.5], [8.23, 4.45, 1.27], [1.49, 7.0, 8.41], [1.49, 1.78, 1.82]]}}, "density": {"method": "It's an input.", "g_per_cm3": 2.92}, "pressure": {"method": "The static pressure at that density, in r²SCAN+rVV10 by our DFT code.", "known_error": "It was within 1.5 GPa of VASP's in 19 films. It depends on the quench, and isn't a prediction of a deposited film's stress.", "caution": "Some of these results are doubtful; see the notes after them.", "gpa": 12.0, "notes_on_the_results": {"caution": ["At this density the quenched network is strongly compressed, so the values below aren't those of a film that is free of stress."]}}, "thermal_conductivity": {"method": "Calculated by the harmonic theory of Allen and Feldman, in r²SCAN+rVV10 without spin, by our plane-wave PAW DFT code. That relaxed the cell's atoms again at its volume, to 0.003 eV/Å, and found its force constants by perturbation theory, at 500 eV and the k-point (¼, ¼, ¼). They were interpolated to 4×4×4 wavevectors, with the long-ranged forces of the Born charges. A mode's diffusivity sums its couplings to the others by the heat flux, and we gave that sum's delta function a Gaussian's standard deviation of 2.5 meV, which is four spacings of the lower half of the modes. The modes have Bose–Einstein statistics, and the structure is frozen at every temperature. Anharmonicity, the long free paths of sound waves, any electrons' heat and a film's interfaces are left out.", "known_error": "It failed its check, and can read far too low. For 17 films of silicon nitride, silicon and carbon at room temperature, it gave a median 0.7 of the measured value, and 0.4 to 1.0 for eight in ten. It told them apart no better than one constant does. Hydrogenated silicon came out at a third of the measured value, and a bulk diamond-like carbon at under a tenth. Three carbon films read 0.8 to 1.5 at room temperature, and 0.4 to 0.9 at 100 K.", "cautions": ["Some of these results are doubtful; see the notes after them."], "at_300_k_w_per_m_k": 2.0, "along_x_y_and_z_at_300_k_w_per_m_k": [2.16, 1.88, 1.95], "by_temperature_w_per_m_k": {"100 K": 0.455, "150 K": 0.87, "200 K": 1.29, "250 K": 1.67, "300 K": 2.0, "400 K": 2.48, "500 K": 2.8, "600 K": 3.02}, "notes_on_the_results": {"cautions": ["In this cell, halving or doubling the Gaussian changes the value at 300 K by 11%.", "In this cell, halving or doubling the Gaussian changes the value at 100 K by 38%."]}}, "dielectric_response": {"method": "Perturbation theory in r²SCAN+rVV10 by our DFT code, on a shifted 2×2×2 mesh, with the ions' part from the harmonic modes at Γ. One soft mode can dominate that part in a cell.", "known_error": "These weren't checked against measurements, and defect levels in a quenched cell's gap can inflate them. In 16 cells the electronic constant was a median 7% above that of a method in VASP, and the static one 11%.", "electronic_dielectric_constant": 6.1, "static_dielectric_constant": 10.5, "mean_born_charges_e": {"B": 1.82, "H": 0.27, "N": -2.07}}, "notes_on_the_results": {"remarks": ["1 of the 6 melts ended with crystallites or stacked layers, and is left out."]}, "run_times": ["r²SCAN+rVV10 relaxation, perturbation theory with a field and Allen–Feldman sums in our DFT code (106 atoms): 384 s on 16 vCPUs (AMD EPYC)."]}